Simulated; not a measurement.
{"formula": "Cs4As3", "space_group": "Cmcm", "property": "effective masses", "method": {"name": "r²SCAN+rVV10 without spin–orbit coupling or phonons, as the bare bands' conductivity masses, averaged over each edge's carriers at 300 K", "program": "The DFT code and BoltzTraP2 26.3.1"}, "notes": ["A carrier's mass is the harmonic mean over directions.", "The distance to the next band is the least at one k-point, among the states within 0.1 eV of the edge.", "The masses are averaged over magnetic domains.", "The moments are held in their order, which a real crystal may have lost at 300 K. Another order, even of nearly the same energy, can halve or double a heavy mass.", "The remaining notes are on the crystal's structure and ground state.", "r²SCAN+rVV10 can choose the wrong magnetic order, or give one to a crystal that really has none."], "caution": "Some of these results are doubtful; see the notes after them.", "structure": {"cell": {"a": 5.648, "b": 12.379, "c": 15.997}, "sites": [["Cs", "4a", 0, 0, 0], ["Cs", "4c", 0, 0.0249, 0.25], ["Cs", "8f", 0, 0.3136, 0.1122], ["As", "4c", 0, 0.723, 0.25], ["As", "8f", 0, 0.377, 0.6207]], "relaxed_in": "r²SCAN+rVV10", "starting_structure": "a calculated one, made by putting other elements into a structure from the Materials Project or the Crystallography Open Database and relaxing it with the learned potential PET-OMat"}, "values": {"electron_mass_mₑ": 3.9, "electron_masses_by_direction_mₑ": {"along a": 2.6, "along c": 2.9, "along b": 25}, "electron_density_of_states_mass_mₑ": 4.2, "effective_density_of_conduction_states_at_300_K_per_cm3": 2.2e+20, "distance_to_the_next_conduction_band_of_its_spin_eV": 0.0, "hole_mass_mₑ": 3.8, "hole_masses_by_direction_mₑ": {"along c": 2.1, "along a": 6.0, "along b": 6.3}, "hole_density_of_states_mass_mₑ": 5.1, "effective_density_of_valence_states_at_300_K_per_cm3": 2.9e+20, "distance_to_the_next_valence_band_of_its_spin_eV": 0.0}, "ground_state": {"method": "r²SCAN+rVV10", "program": "dft", "energy_above_hull_meV_per_atom": 9, "magnetic_order": "antiferromagnetic"}, "notes_on_the_results": {"notes": ["The gap of these bands, 0.39 eV, is well under HSE06's, 0.75, so their edges may be other states than the real ones, or have other shapes.", "The magnetic cell is twice as large as the crystal's primitive cell. That folds the bands, so the next band can be the same one, brought from another wavevector.", "The remaining notes are on the crystal's structure and ground state.", "In r²SCAN+rVV10, a gap as narrow as this crystal's is often half the real one, or less."], "on_the_method": {"known_error": "We have no test on magnets or on bands as narrow as its electrons' and holes', whose masses depend strongly on the functional, and whose real carriers often hop as small polarons."}}, "run_times": {"this_property": ["r²SCAN+rVV10 single point with band energies, 7 runs (28 atoms, 96 k-points, spin-polarised): from 65 s (bands at 20 k-points) to 7.9 min (bands at 320 k-points) on 16 vCPUs, summing to 28 min.", "BoltzTraP2, band interpolation and Boltzmann transport (28 atoms, 10 bands, 632 irreducible k-points): 11 s on 4 vCPUs (AMD EPYC).", "Together these used 7.4 vCPU-hours."]}}